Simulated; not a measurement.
{"material": "WGe₂ on ZnTe(110)", "family": "semiconductors under one contact", "design": {"semiconductor": "ZnTe", "face": "(110)", "contact": "WGe2"}, "name": "WGe₂ on ZnTe(110)", "semiconductor": "ZnTe", "semiconductor_face": "(110)", "contact": "WGe2", "contact_structure": "MoSi₂ type", "contact_space_group": "I4/mmm", "spin": "none, so any magnetic order is left out", "terminating_element": null, "segregated_element": null, "method": "Periodic cells of alternating semiconductor and contact, each with two interfaces and its own orientation of the contact, which takes the strain. The learned potential PET-MAD chose each cell's endings and arrangement. Our DFT code then relaxed all but the semiconductor's middle in r²SCAN (PAW, 480 eV). A barrier joins r²SCAN's Fermi level to the bulk's HSE06 band edges through the electrostatic potential in that middle, with spin–orbit coupling in the valence edge. It and the interface energy are means of the cell's two interfaces. The interface energy is against the bulk semiconductor and the strained contact, whose strain energy is the learned potential's, at the chemical potentials given, which are in the middle of any range that is left free, and against the pure element for any added atoms. That with no reservoir has each cell at the potentials that favour it least, of those that the two crystals allow. A relaxation has settled once its forces are under 0.12 eV/Å and the next step promises under 0.03 eV, or once they are under 0.35 eV/Å and two steps have gained under 0.03 eV.", "check_against_measurements": {"summary": "The calculated electron barriers were compared with 84 published values, for cleanly laid metals and a few silicides on 16 semiconductors, and their difference between two semiconductors under one contact was 0.42 eV off (root mean square), or 0.38 eV without two partly finished cases. Diamond, SiC, GaN and ZnO were then set aside, as their barriers had been 0.6 to 1.2 eV off in separate checks of changing the contact, and on the other eleven it was 0.30 eV off, against 0.58 eV for predicting none, with barriers that were 0.16 eV too low on average, and nearly 0.4 eV on ZnS, ZnTe and CdTe. The difference between two contacts on one III–V crystal was worse than predicting none, and so was that between two nitrides or other such compounds on Si or Ge. On Ge, counting a later comparison, six of the seven contacts that were calculated under 0.35 eV measure 0.49 to 0.60. The ordered alloys, InAs, GaSb, AlSb, AlP, BP, BAs, BeTe, CdSe, the polar faces of CdS, compound contacts on any of these but Si and Ge, hole barriers, interface energies and the effect of changing the face are unchecked.", "properties": {"electron barrier": {"bar": "missed, with an error in a change of 0.42 eV, against a bar of 0.40 and 1.50 for predicting no change, once two partly finished cases are counted", "least_change_taken_as_resolved": "0.45 eV"}}, "failed": {"a barrier's change between two contacts on one III–V crystal": "an error in a change of 0.22 eV, against a bar of 0.40 and 0.17 for predicting no change", "a barrier's change between two nitrides or other such compounds on Si or Ge": "an error in a change of 0.36 eV, against a bar of 0.40 and 0.26 for predicting no change"}}, "notes": ["every interface is clean and at 0 K; the search lets the outer 3 to 4 Å of each crystal mix, which for a reactive metal can take up most or all of the contact, as that may be only 11 Å thick", "the search is short and can miss the lowest arrangement, and the barriers have no image lowering or band bending", "the k-mesh is shifted to leave out the zone's centre, so states at a band's very edge aren't sampled; a negative barrier means that the Fermi level lies in the band, and its size is rough", "VASP supplied the band edges' small steps from the k-mesh to the true extrema, and the spin–orbit shift"], "electron_barrier_eV": 1.32, "hole_barrier_eV": 0.64, "hse06_band_gap_eV": 1.96, "interface_energy_J_per_m2": 1.29, "interface_energy_with_no_reservoir_J_per_m2": 1.29, "values_are": "means over the cells", "cells_without_a_result": 0, "barrier_standard_error_eV": 0.08, "barrier_standard_error_is": "from these cells' scatter", "chemical_potentials_against_the_elements_eV": {"Zn": -0.57, "Te": -0.57, "W": 0.13, "Ge": 0.13}, "cells": [{"contact_face": "(101)", "contact_strains_percent": [5.1, -2.1], "area_angstrom2": 105.8, "formula": "Ge68Te48W28Zn48", "electron_barrier_eV": 1.39, "hole_barrier_eV": 0.57, "interface_energy_J_per_m2": 1.22, "k_mesh": [4, 2, 1], "largest_force_eV_per_angstrom": 0.056, "relaxation_settled": true, "thickest_mixed_layer_angstrom": 0.0, "contact_atoms": 96, "contact_atoms_over_3.6_angstrom_from_the_semiconductors": 78, "structure_from_the_learned_potential": {"lattice_angstrom": [[-8.647, 0.0, 0.0], [-4.324, -12.229, 0.0], [-0.095, -5.428, 41.783]], "species": ["Ge", "Ge", "Ge", "Ge", "Ge", "Ge", "Ge", "W", "W", "W", "W", "W", "W", "W", "Ge", "Ge", "Ge", "Ge", "Ge", "Ge", "Ge", "Ge", "Ge", "Ge", "Ge", "Ge", "Ge", "Te", "Zn", "Te", "Te", "Zn", "Te", "Zn", "Zn", "Zn", "Te", "Zn", "Te", "Te", "Te", "Zn", "Zn", "Te", "Zn", "Zn", "Te", "Te", "Zn", "Zn", "Te", "Te", "Te", "Te", "Te", "Zn", "Zn", "Zn", "Zn", "Te", "Te", "Te", "Te", "Zn", "Zn", "Zn", "Zn", "Te", "Te", "Te", "Te", "Zn", "Zn", "Zn", "Zn", "Te", "Te", "Te", "Te", "Zn", "Zn", "Zn", "Zn", "Te", "Te", "Te", "Te", "Zn", "Zn", "Zn", "Zn", "Te", "Te", "Te", "Te", "Zn", "Zn", "Zn", "Zn", "Zn", "Zn", "Te", "Te", "Te", "Te", "Zn", "Zn", "Zn", "Te", "Te", "Te", "Zn", "Zn", "Te", "Zn", "Zn", "Te", "Zn", "Zn", "Te", "Zn", "Te", "Te", "Ge", "Ge", "Ge", "Ge", "Ge", "Ge", "Ge", "Ge", "Ge", "Ge", "Ge", "Ge", "Ge", "W", "W", "W", "W", "W", "W", "W", "Ge", "Ge", "Ge", "Ge", "Ge", "Ge", "Ge", "Ge", "Ge", "Ge", "Ge", "Ge", "Ge", "Ge", "W", "W", "W", "W", "W", "W", "W", "Ge", "Ge", "Ge", "Ge", "Ge", "Ge", "Ge", "Ge", "Ge", "Ge", "Ge", "Ge", "Ge", "Ge", "W", "W", "W", "W", "W", "W", "W", "Ge", "Ge", "Ge", "Ge", "Ge", "Ge", "Ge"], "cartesian_positions_angstrom": [[-5.404, -8.193, -17.316], [-9.725, -6.46, -17.285], [-5.388, -1.122, -17.241], [-5.351, -11.785, -17.258], [-9.715, -10.028, -17.193], [-9.692, -2.987, -17.211], [-5.415, -4.696, -17.176], [-3.553, -2.962, -16.439], [-7.869, -1.297, -16.42], [-3.575, -6.492, -16.401], [-7.791, -11.678, -16.379], [-3.583, -9.866, -16.326], [-7.865, -8.224, -16.296], [-7.951, -4.776, -16.245], [-5.948, -9.989, -15.376], [-5.809, -2.744, -15.256], [-1.978, -4.73, -15.268], [-5.969, -6.5, -15.256], [-10.43, -8.19, -15.278], [-1.986, -1.296, -15.226], [-11.233, -11.68, -14.862], [-8.275, -6.567, -14.272], [-8.232, -9.873, -14.242], [-4.636, -0.125, -14.161], [-3.931, -7.944, -14.084], [-7.807, -3.424, -14.077], [-8.692, -1.173, -13.805], [-2.136, -4.641, -12.138], [-4.159, -6.33, -11.969], [-6.483, -10.523, -11.903], [-6.382, -4.68, -11.869], [-8.609, -6.11, -11.818], [-10.845, -10.462, -11.798], [-4.285, -12.034, -11.745], [-8.695, -12.015, -11.685], [-2.156, -3.124, -9.888], [-8.658, -1.555, -9.755], [-6.471, -3.066, -9.767], [-4.301, -1.553, -9.76], [-4.338, -7.607, -9.667], [-8.678, -7.621, -9.686], [-6.506, -9.104, -9.685], [-10.845, -9.138, -9.583], [-2.162, -4.55, -7.614], [-8.657, -0.033, -7.574], [-4.305, -0.032, -7.579], [-6.483, -10.708, -7.579], [-6.492, -4.557, -7.57], [-8.653, -6.078, -7.542], [-4.324, -6.064, -7.529], [-10.807, -10.748, -7.519], [-8.647, -7.643, -5.405], [-4.324, -7.643, -5.405], [-4.324, -1.529, -5.405], [-8.647, -1.529, -5.405], [-6.486, -3.057, -5.405], [-2.162, -3.057, -5.405], [-6.486, -9.172, -5.405], [-10.809, -9.172, -5.405], [-6.486, -4.586, -3.243], [-2.162, -4.586, -3.243], [-6.486, -10.701, -3.243], [-10.809, -10.701, -3.243], [-8.647, -12.229, -3.243], [-4.324, -12.229, -3.243], [-4.324, -6.115, -3.243], [-8.647, -6.115, -3.243], [-4.324, -1.529, -1.081], [-8.647, -1.529, -1.081], [-4.324, -7.643, -1.081], [-8.647, -7.643, -1.081], [-6.486, -9.172, -1.081], [-10.809, -9.172, -1.081], [-2.162, -3.057, -1.081], [-6.486, -3.057, -1.081], [-6.486, -10.701, 1.081], [-10.809, -10.701, 1.081], [-2.162, -4.586, 1.081], [-6.486, -4.586, 1.081], [-4.324, -6.115, 1.081], [-8.647, -6.115, 1.081], [-4.324, -12.229, 1.081], [-8.647, -12.229, 1.081], [-4.324, -7.643, 3.243], [-8.647, -7.643, 3.243], [-8.647, -1.529, 3.243], [-4.324, -1.529, 3.243], [-2.162, -3.057, 3.243], [-6.486, -3.057, 3.243], [-10.809, -9.172, 3.243], [-6.486, -9.172, 3.243], [-2.162, -4.586, 5.405], [-6.486, -4.586, 5.405], [-10.809, -10.701, 5.405], [-6.486, -10.701, 5.405], [-4.324, -12.229, 5.405], [-8.647, -12.229, 5.405], [-8.647, -6.115, 5.405], [-4.324, -6.115, 5.405], [-10.797, -9.138, 7.525], [-6.48, -3.037, 7.536], [-8.652, -1.537, 7.553], [-4.324, -7.644, 7.568], [-8.636, -7.625, 7.578], [-4.326, -1.518, 7.59], [-2.175, -3.069, 7.581], [-6.485, -9.186, 7.583], [-12.888, -12.17, 9.66], [-6.473, -4.6, 9.654], [-10.773, -10.635, 9.685], [-6.486, -10.775, 9.718], [-8.64, -6.081, 9.747], [-4.327, -6.14, 9.754], [-2.17, -4.558, 9.777], [-4.364, -0.041, 9.812], [-10.936, -9.03, 11.77], [-8.532, -1.478, 11.793], [-6.457, -9.194, 11.796], [-6.444, -3.156, 11.846], [-8.648, -7.7, 11.84], [-2.256, -2.928, 11.875], [-4.425, -7.548, 11.967], [-4.433, -1.457, 12.058], [-6.408, -4.871, 13.751], [-10.978, -10.187, 13.904], [-7.118, -0.392, 13.952], [-1.832, -3.539, 14.16], [-6.518, -10.119, 14.207], [-7.682, -6.845, 14.458], [-8.148, -3.185, 14.836], [-9.9, -5.833, 14.843], [-8.877, -10.24, 15.186], [-4.568, -4.946, 15.328], [-4.617, -8.367, 15.411], [-4.579, -1.392, 15.39], [-4.782, -11.775, 15.375], [-7.156, -8.477, 16.331], [-7.187, -1.367, 16.364], [-7.224, -11.834, 16.416], [-11.606, -10.154, 16.44], [-2.989, -3.175, 16.457], [-7.237, -4.924, 16.476], [-2.984, -6.652, 16.527], [-9.706, -8.333, 16.933], [-1.084, -1.52, 17.069], [-5.445, -3.184, 17.271], [-5.447, -6.636, 17.331], [-9.748, -11.841, 17.284], [-9.718, -4.898, 17.328], [-5.392, -10.126, 17.412], [-7.907, -10.126, 18.337], [-12.207, -11.943, 18.36], [-3.511, -1.388, 18.376], [-7.874, -3.14, 18.353], [-3.559, -4.896, 18.403], [-7.917, -6.7, 18.312], [-3.461, -8.419, 18.41], [-10.368, -10.173, 19.41], [-6.052, -11.887, 19.406], [-6.052, -1.412, 19.417], [-1.734, -3.162, 19.405], [-6.063, -4.907, 19.437], [-10.38, -6.63, 19.411], [-6.065, -8.402, 19.405], [-4.233, -10.143, 20.425], [-8.558, -11.897, 20.421], [-8.572, -1.408, 20.4], [-4.248, -3.16, 20.409], [-8.552, -4.907, 20.41], [-4.248, -6.658, 20.418], [-8.573, -8.398, 20.379], [-6.667, -10.151, 21.403], [-10.992, -11.893, 21.397], [-2.345, -1.41, 21.401], [-6.664, -3.151, 21.422], [-2.331, -4.911, 21.4], [-6.669, -6.653, 21.417], [-10.977, -8.4, 21.419], [-9.164, -10.143, 22.436], [-4.863, -11.892, 22.433], [-4.844, -1.415, 22.458], [-9.164, -3.149, 22.426], [-4.84, -4.9, 22.439], [-9.17, -6.654, 22.408], [-4.857, -8.406, 22.414], [-11.696, -10.134, 23.441], [-7.365, -11.883, 23.47], [-7.346, -1.407, 23.459], [-3.032, -3.157, 23.427], [-7.36, -4.894, 23.479], [-3.031, -6.663, 23.441], [-7.349, -8.42, 23.454]]}, "structure_relaxed_in_r2scan": {"lattice_angstrom": [[-8.647, 0.0, 0.0], [-4.324, -12.229, 0.0], [-0.199, -5.408, 41.732]], "species": ["Ge", "Ge", "Ge", "Ge", "Ge", "Ge", "Ge", "W", "W", "W", "W", "W", "W", "W", "Ge", "Ge", "Ge", "Ge", "Ge", "Ge", "Ge", "Ge", "Ge", "Ge", "Ge", "Ge", "Ge", "Te", "Zn", "Te", "Te", "Zn", "Te", "Zn", "Zn", "Zn", "Te", "Zn", "Te", "Te", "Te", "Zn", "Zn", "Te", "Zn", "Zn", "Te", "Te", "Zn", "Zn", "Te", "Te", "Te", "Te", "Te", "Zn", "Zn", "Zn", "Zn", "Te", "Te", "Te", "Te", "Zn", "Zn", "Zn", "Zn", "Te", "Te", "Te", "Te", "Zn", "Zn", "Zn", "Zn", "Te", "Te", "Te", "Te", "Zn", "Zn", "Zn", "Zn", "Te", "Te", "Te", "Te", "Zn", "Zn", "Zn", "Zn", "Te", "Te", "Te", "Te", "Zn", "Zn", "Zn", "Zn", "Zn", "Zn", "Te", "Te", "Te", "Te", "Zn", "Zn", "Zn", "Te", "Te", "Te", "Zn", "Zn", "Te", "Zn", "Zn", "Te", "Zn", "Zn", "Te", "Zn", "Te", "Te", "Ge", "Ge", "Ge", "Ge", "Ge", "Ge", "Ge", "Ge", "Ge", "Ge", "Ge", "Ge", "Ge", "W", "W", "W", "W", "W", "W", "W", "Ge", "Ge", "Ge", "Ge", "Ge", "Ge", "Ge", "Ge", "Ge", "Ge", "Ge", "Ge", "Ge", "Ge", "W", "W", "W", "W", "W", "W", "W", "Ge", "Ge", "Ge", "Ge", "Ge", "Ge", "Ge", "Ge", "Ge", "Ge", "Ge", "Ge", "Ge", "Ge", "W", "W", "W", "W", "W", "W", "W", "Ge", "Ge", "Ge", "Ge", "Ge", "Ge", "Ge"], "cartesian_positions_angstrom": [[-5.383, -8.216, -17.298], [-9.677, -6.49, -17.303], [-5.348, -1.152, -17.244], [-5.317, -11.823, -17.256], [-9.692, -10.047, -17.126], [-9.648, -3.011, -17.226], [-5.386, -4.742, -17.171], [-3.539, -3.001, -16.498], [-7.843, -1.321, -16.446], [-3.553, -6.518, -16.446], [-7.777, -11.729, -16.399], [-3.595, -9.911, -16.364], [-7.845, -8.243, -16.261], [-7.927, -4.823, -16.242], [-5.978, -10.05, -15.38], [-5.787, -2.8, -15.262], [-1.944, -4.735, -15.29], [-5.873, -6.544, -15.213], [-10.461, -8.116, -15.231], [-2.006, -1.351, -15.193], [-11.19, -11.743, -14.898], [-8.211, -6.611, -14.271], [-8.309, -9.863, -14.243], [-4.613, -0.089, -14.141], [-3.896, -8.192, -14.004], [-7.797, -3.457, -14.042], [-8.699, -1.204, -13.812], [-2.164, -4.644, -12.19], [-4.16, -6.346, -11.981], [-6.514, -10.499, -11.934], [-6.404, -4.64, -11.833], [-8.628, -6.12, -11.862], [-10.886, -10.483, -11.717], [-4.311, -12.045, -11.784], [-8.727, -12.021, -11.686], [-2.177, -3.129, -9.896], [-8.698, -1.544, -9.767], [-6.496, -3.01, -9.751], [-4.304, -1.541, -9.756], [-4.361, -7.586, -9.668], [-8.702, -7.607, -9.702], [-6.529, -9.078, -9.707], [-10.873, -9.128, -9.552], [-2.171, -4.551, -7.619], [-8.673, -0.028, -7.581], [-4.301, -0.018, -7.576], [-6.487, -10.69, -7.593], [-6.506, -4.541, -7.571], [-8.658, -6.076, -7.553], [-4.342, -6.042, -7.525], [-10.814, -10.75, -7.501], [-8.647, -7.643, -5.405], [-4.324, -7.643, -5.405], [-4.324, -1.529, -5.405], [-8.647, -1.529, -5.405], [-6.486, -3.057, -5.405], [-2.162, -3.057, -5.405], [-6.486, -9.172, -5.405], [-10.809, -9.172, -5.405], [-6.486, -4.586, -3.243], [-2.162, -4.586, -3.243], [-6.486, -10.701, -3.243], [-10.809, -10.701, -3.243], [-8.647, -12.229, -3.243], [-4.324, -12.229, -3.243], [-4.324, -6.115, -3.243], [-8.647, -6.115, -3.243], [-4.324, -1.529, -1.081], [-8.647, -1.529, -1.081], [-4.324, -7.643, -1.081], [-8.647, -7.643, -1.081], [-6.486, -9.172, -1.081], [-10.809, -9.172, -1.081], [-2.162, -3.057, -1.081], [-6.486, -3.057, -1.081], [-6.486, -10.701, 1.081], [-10.809, -10.701, 1.081], [-2.162, -4.586, 1.081], [-6.486, -4.586, 1.081], [-4.324, -6.115, 1.081], [-8.647, -6.115, 1.081], [-4.324, -12.229, 1.081], [-8.647, -12.229, 1.081], [-4.324, -7.643, 3.243], [-8.647, -7.643, 3.243], [-8.647, -1.529, 3.243], [-4.324, -1.529, 3.243], [-2.162, -3.057, 3.243], [-6.486, -3.057, 3.243], [-10.809, -9.172, 3.243], [-6.486, -9.172, 3.243], [-2.162, -4.586, 5.405], [-6.486, -4.586, 5.405], [-10.809, -10.701, 5.405], [-6.486, -10.701, 5.405], [-4.324, -12.229, 5.405], [-8.647, -12.229, 5.405], [-8.647, -6.115, 5.405], [-4.324, -6.115, 5.405], [-10.778, -9.126, 7.524], [-6.466, -3.029, 7.541], [-8.644, -1.534, 7.555], [-4.315, -7.644, 7.579], [-8.626, -7.602, 7.594], [-4.313, -1.51, 7.608], [-2.172, -3.07, 7.592], [-6.486, -9.174, 7.585], [-12.855, -12.147, 9.652], [-6.436, -4.578, 9.678], [-10.733, -10.625, 9.683], [-6.464, -10.768, 9.722], [-8.619, -6.022, 9.757], [-4.319, -6.162, 9.787], [-2.175, -4.553, 9.795], [-4.336, -0.031, 9.837], [-10.875, -9.01, 11.756], [-8.522, -1.454, 11.771], [-6.4, -9.215, 11.813], [-6.424, -3.14, 11.873], [-8.579, -7.662, 11.846], [-2.209, -2.915, 11.886], [-4.369, -7.564, 12.026], [-4.396, -1.449, 12.119], [-6.343, -4.872, 13.737], [-10.902, -10.198, 13.854], [-7.12, -0.37, 13.978], [-1.794, -3.51, 14.167], [-6.608, -10.106, 14.21], [-7.656, -6.828, 14.443], [-8.078, -3.204, 14.794], [-9.928, -5.82, 14.842], [-8.879, -10.27, 15.208], [-4.503, -4.954, 15.282], [-4.591, -8.351, 15.433], [-4.503, -1.444, 15.323], [-4.789, -11.78, 15.394], [-7.118, -8.494, 16.338], [-7.176, -1.378, 16.367], [-7.197, -11.851, 16.435], [-11.591, -10.184, 16.395], [-2.96, -3.206, 16.481], [-7.213, -4.923, 16.493], [-2.952, -6.666, 16.559], [-9.699, -8.379, 17.067], [-1.072, -1.524, 17.094], [-5.434, -3.187, 17.252], [-5.442, -6.637, 17.309], [-9.736, -11.901, 17.264], [-9.713, -4.904, 17.327], [-5.388, -10.128, 17.405], [-7.889, -10.143, 18.321], [-12.204, -11.94, 18.33], [-3.529, -1.414, 18.333], [-7.873, -3.153, 18.342], [-3.568, -4.913, 18.397], [-7.891, -6.701, 18.318], [-3.503, -8.444, 18.37], [-10.377, -10.168, 19.355], [-6.062, -11.917, 19.376], [-6.073, -1.438, 19.388], [-1.742, -3.173, 19.393], [-6.074, -4.924, 19.413], [-10.39, -6.657, 19.37], [-6.068, -8.419, 19.403], [-4.261, -10.175, 20.398], [-8.589, -11.908, 20.386], [-8.599, -1.417, 20.374], [-4.276, -3.158, 20.389], [-8.583, -4.92, 20.375], [-4.276, -6.676, 20.401], [-8.592, -8.43, 20.358], [-6.696, -10.168, 21.375], [-11.022, -11.913, 21.358], [-2.383, -1.415, 21.376], [-6.699, -3.15, 21.388], [-2.364, -4.916, 21.372], [-6.697, -6.683, 21.395], [-11.008, -8.427, 21.371], [-9.206, -10.162, 22.382], [-4.906, -11.915, 22.374], [-4.897, -1.423, 22.422], [-9.223, -3.173, 22.378], [-4.894, -4.904, 22.374], [-9.225, -6.672, 22.336], [-4.898, -8.429, 22.394], [-11.74, -10.17, 23.405], [-7.42, -11.888, 23.428], [-7.412, -1.436, 23.43], [-3.105, -3.171, 23.406], [-7.419, -4.91, 23.423], [-3.081, -6.671, 23.387], [-7.405, -8.433, 23.412]]}}, {"contact_face": "(001)", "contact_strains_percent": [6.2, 0.2], "area_angstrom2": 105.8, "formula": "Ge63Te52W27Zn52", "electron_barrier_eV": 1.5, "hole_barrier_eV": 0.46, "interface_energy_J_per_m2": 1.3, "rough_electron_barriers_at_the_semiconductors_upper_and_lower_faces_from_the_field_in_its_middle_eV": [1.55, 1.45], "k_mesh": [4, 4, 1], "largest_force_eV_per_angstrom": 0.039, "relaxation_settled": true, "thickest_mixed_layer_angstrom": 0.0, "contact_atoms": 90, "contact_atoms_over_3.6_angstrom_from_the_semiconductors": 70, "structure_from_the_learned_potential": {"lattice_angstrom": [[8.647, 6.115, 0.0], [-8.647, 6.115, 0.0], [5.315, 1.206, 43.094]], "species": ["W", "W", "W", "W", "W", "W", "W", "W", "W", "Ge", "Ge", "Ge", "Ge", "Ge", "Ge", "Ge", "Ge", "Ge", "Ge", "Ge", "Ge", "Ge", "Ge", "Te", "Te", "Te", "Zn", "Zn", "Zn", "Zn", "Te", "Zn", "Zn", "Te", "Zn", "Te", "Te", "Te", "Zn", "Te", "Te", "Zn", "Te", "Te", "Zn", "Zn", "Zn", "Zn", "Zn", "Zn", "Te", "Zn", "Te", "Te", "Te", "Te", "Te", "Te", "Te", "Zn", "Zn", "Zn", "Zn", "Te", "Te", "Te", "Te", "Zn", "Zn", "Zn", "Zn", "Te", "Te", "Te", "Te", "Zn", "Zn", "Zn", "Zn", "Te", "Te", "Te", "Te", "Zn", "Zn", "Zn", "Zn", "Te", "Te", "Te", "Te", "Zn", "Zn", "Zn", "Zn", "Te", "Te", "Te", "Te", "Zn", "Zn", "Zn", "Zn", "Zn", "Te", "Zn", "Te", "Zn", "Te", "Te", "Zn", "Te", "Te", "Te", "Zn", "Zn", "Zn", "Zn", "Te", "Zn", "Zn", "Zn", "Te", "Te", "Te", "Te", "Zn", "Ge", "Ge", "Ge", "Ge", "Ge", "Ge", "Ge", "Ge", "Ge", "Ge", "Ge", "Ge", "Ge", "W", "W", "W", "W", "W", "W", "W", "W", "W", "Ge", "Ge", "Ge", "Ge", "Ge", "Ge", "Ge", "Ge", "Ge", "Ge", "Ge", "Ge", "Ge", "Ge", "Ge", "Ge", "Ge", "Ge", "W", "W", "W", "W", "W", "W", "W", "W", "W", "Ge", "Ge", "Ge", "Ge", "Ge", "Ge", "Ge", "Ge", "Ge", "Ge", "Ge", "Ge", "Ge", "Ge", "Ge", "Ge", "Ge", "Ge"], "cartesian_positions_angstrom": [[3.689, 4.401, -18.748], [-0.102, 11.156, -18.688], [0.834, 6.515, -18.673], [-3.987, 5.801, -18.687], [1.905, 1.634, -18.716], [2.777, 9.222, -18.703], [-2.115, 8.518, -18.716], [-1.081, 3.79, -18.646], [5.599, 7.126, -18.658], [-3.702, 3.5, -17.31], [-4.429, 8.343, -17.458], [-0.029, 8.856, -17.269], [1.316, 3.917, -17.322], [6.159, 4.847, -17.349], [-6.372, 5.371, -17.435], [0.053, 0.25, -16.428], [3.506, 6.423, -17.2], [-1.269, 5.962, -17.208], [2.13, 8.207, -16.357], [-1.735, 2.194, -16.594], [-4.45, 6.166, -15.892], [-2.385, 7.744, -15.92], [-6.585, 7.78, -15.887], [4.319, 4.696, -14.186], [-0.023, 10.746, -14.061], [0.008, 4.749, -14.1], [2.073, 9.122, -14.037], [-1.944, 2.999, -14.201], [2.145, 3.252, -13.935], [-2.218, 9.27, -13.94], [-4.277, 4.426, -13.869], [4.335, 6.088, -11.965], [-0.027, 6.094, -11.88], [2.15, 7.626, -11.885], [0.007, 12.252, -11.886], [-2.174, 7.658, -11.84], [6.491, 7.651, -11.969], [2.166, 1.553, -11.876], [-4.332, 6.145, -11.81], [4.321, 4.611, -9.747], [-0.003, 4.579, -9.716], [2.154, 9.168, -9.727], [-0.0, 10.708, -9.732], [-4.32, 4.567, -9.702], [-2.149, 3.036, -9.769], [-2.174, 9.196, -9.695], [2.172, 3.068, -9.709], [4.325, 6.116, -7.568], [0.001, 12.232, -7.563], [-0.003, 6.111, -7.561], [2.157, 7.641, -7.567], [-4.321, 6.119, -7.551], [6.485, 7.645, -7.584], [-2.163, 7.644, -7.558], [-6.482, 7.642, -7.561], [-4.324, 4.586, -5.405], [0.0, 10.701, -5.405], [0.0, 4.586, -5.405], [4.324, 4.586, -5.405], [-2.162, 9.172, -5.405], [2.162, 3.057, -5.405], [2.162, 9.172, -5.405], [-2.162, 3.057, -5.405], [-2.162, 7.643, -3.243], [2.162, 1.529, -3.243], [2.162, 7.643, -3.243], [-2.162, 1.529, -3.243], [-8.647, 6.115, -3.243], [4.324, 6.115, -3.243], [-4.324, 6.115, -3.243], [0.0, 6.115, -3.243], [0.0, 10.701, -1.081], [4.324, 4.586, -1.081], [-4.324, 4.586, -1.081], [0.0, 4.586, -1.081], [2.162, 3.057, -1.081], [-2.162, 3.057, -1.081], [-2.162, 9.172, -1.081], [2.162, 9.172, -1.081], [2.162, 1.529, 1.081], [-2.162, 1.529, 1.081], [-2.162, 7.643, 1.081], [2.162, 7.643, 1.081], [4.324, 6.115, 1.081], [0.0, 6.115, 1.081], [-8.647, 6.115, 1.081], [-4.324, 6.115, 1.081], [4.324, 4.586, 3.243], [0.0, 4.586, 3.243], [0.0, 10.701, 3.243], [-4.324, 4.586, 3.243], [-2.162, 3.057, 3.243], [2.162, 9.172, 3.243], [2.162, 3.057, 3.243], [-2.162, 9.172, 3.243], [-2.162, 1.529, 5.405], [2.162, 7.643, 5.405], [2.162, 1.529, 5.405], [-2.162, 7.643, 5.405], [0.0, 6.115, 5.405], [-4.324, 6.115, 5.405], [4.324, 6.115, 5.405], [0.0, 0.0, 5.405], [2.15, 3.072, 7.548], [-4.326, 4.582, 7.558], [-2.152, 3.07, 7.552], [0.008, 10.695, 7.569], [-2.159, 9.179, 7.567], [4.32, 4.591, 7.567], [0.0, 4.609, 7.572], [2.167, 9.152, 7.6], [-6.511, 7.63, 9.676], [6.511, 7.631, 9.684], [-2.171, 7.642, 9.713], [4.324, 6.147, 9.722], [-4.333, 6.11, 9.728], [0.01, 6.138, 9.752], [-0.003, 12.157, 9.793], [2.171, 7.666, 9.797], [-2.173, 3.269, 11.642], [2.104, 3.233, 11.668], [-2.1, 9.156, 11.87], [4.354, 4.598, 11.865], [-4.32, 4.729, 11.936], [-0.02, 4.717, 11.957], [0.025, 10.714, 11.993], [2.25, 9.21, 11.992], [-2.316, 1.91, 13.792], [2.071, 1.774, 13.75], [-2.202, 7.999, 14.138], [4.551, 6.27, 14.246], [2.605, 8.197, 14.363], [-5.824, 5.905, 15.037], [-0.746, 6.246, 14.937], [-0.056, 1.876, 15.105], [-4.364, 8.774, 14.991], [6.74, 5.223, 15.087], [0.654, 9.531, 15.068], [1.865, 4.609, 15.097], [-3.092, 3.934, 15.092], [-3.488, 6.346, 16.414], [1.323, 6.973, 16.412], [-1.518, 9.068, 16.462], [3.244, 9.78, 16.44], [4.246, 4.895, 16.45], [-0.559, 4.196, 16.484], [0.382, 11.792, 16.501], [2.259, 2.244, 16.542], [6.25, 7.635, 16.498], [-1.064, 6.667, 17.61], [0.862, 9.351, 17.681], [-5.859, 5.999, 17.704], [1.83, 4.612, 17.719], [3.787, 7.33, 17.452], [-2.974, 3.923, 17.683], [-3.93, 8.686, 17.694], [6.635, 5.28, 17.731], [-0.114, 1.871, 17.789], [-0.572, 4.294, 19.108], [1.391, 6.998, 19.076], [3.275, 9.658, 19.084], [2.313, 2.232, 19.169], [4.222, 4.992, 19.12], [6.111, 7.672, 19.138], [-3.458, 6.296, 19.087], [-1.538, 9.0, 19.119], [0.396, 11.724, 19.123], [-0.098, 1.896, 20.475], [1.831, 4.617, 20.443], [3.746, 7.328, 20.432], [-5.852, 5.964, 20.438], [-3.943, 8.688, 20.45], [6.619, 5.288, 20.453], [-2.983, 3.938, 20.426], [-1.053, 6.642, 20.386], [0.87, 9.36, 20.396], [-0.577, 4.243, 21.726], [1.363, 6.969, 21.712], [3.286, 9.707, 21.717], [2.349, 2.239, 21.786], [4.236, 4.906, 21.776], [6.141, 7.659, 21.771], [-3.462, 6.348, 21.737], [-1.59, 9.033, 21.735], [0.378, 11.762, 21.736], [-0.097, 1.928, 23.218], [1.834, 4.621, 23.174], [3.725, 7.354, 23.201], [-5.864, 5.958, 23.138], [-3.895, 8.672, 23.394], [6.617, 5.309, 23.175], [-2.96, 3.924, 23.171], [-1.023, 6.628, 23.073], [0.835, 9.321, 23.052]]}, "structure_relaxed_in_r2scan": {"lattice_angstrom": [[8.647, 6.115, 0.0], [-8.647, 6.115, 0.0], [5.238, 1.392, 43.044]], "species": ["W", "W", "W", "W", "W", "W", "W", "W", "W", "Ge", "Ge", "Ge", "Ge", "Ge", "Ge", "Ge", "Ge", "Ge", "Ge", "Ge", "Ge", "Ge", "Ge", "Te", "Te", "Te", "Zn", "Zn", "Zn", "Zn", "Te", "Zn", "Zn", "Te", "Zn", "Te", "Te", "Te", "Zn", "Te", "Te", "Zn", "Te", "Te", "Zn", "Zn", "Zn", "Zn", "Zn", "Zn", "Te", "Zn", "Te", "Te", "Te", "Te", "Te", "Te", "Te", "Zn", "Zn", "Zn", "Zn", "Te", "Te", "Te", "Te", "Zn", "Zn", "Zn", "Zn", "Te", "Te", "Te", "Te", "Zn", "Zn", "Zn", "Zn", "Te", "Te", "Te", "Te", "Zn", "Zn", "Zn", "Zn", "Te", "Te", "Te", "Te", "Zn", "Zn", "Zn", "Zn", "Te", "Te", "Te", "Te", "Zn", "Zn", "Zn", "Zn", "Zn", "Te", "Zn", "Te", "Zn", "Te", "Te", "Zn", "Te", "Te", "Te", "Zn", "Zn", "Zn", "Zn", "Te", "Zn", "Zn", "Zn", "Te", "Te", "Te", "Te", "Zn", "Ge", "Ge", "Ge", "Ge", "Ge", "Ge", "Ge", "Ge", "Ge", "Ge", "Ge", "Ge", "Ge", "W", "W", "W", "W", "W", "W", "W", "W", "W", "Ge", "Ge", "Ge", "Ge", "Ge", "Ge", "Ge", "Ge", "Ge", "Ge", "Ge", "Ge", "Ge", "Ge", "Ge", "Ge", "Ge", "Ge", "W", "W", "W", "W", "W", "W", "W", "W", "W", "Ge", "Ge", "Ge", "Ge", "Ge", "Ge", "Ge", "Ge", "Ge", "Ge", "Ge", "Ge", "Ge", "Ge", "Ge", "Ge", "Ge", "Ge"], "cartesian_positions_angstrom": [[3.794, 4.124, -18.656], [-0.037, 10.927, -18.617], [0.802, 6.217, -18.58], [-3.887, 5.532, -18.61], [2.021, 1.391, -18.658], [2.754, 8.967, -18.69], [-1.999, 8.224, -18.721], [-0.918, 3.62, -18.64], [5.75, 6.921, -18.578], [-3.866, 3.072, -17.205], [-4.279, 8.049, -17.342], [0.153, 8.664, -17.219], [1.485, 3.81, -17.34], [6.333, 4.392, -17.236], [-6.384, 5.109, -17.402], [-0.22, 0.133, -16.44], [4.186, 5.775, -16.708], [-1.587, 5.888, -17.258], [2.189, 7.433, -16.506], [-1.645, 2.296, -16.497], [-4.668, 5.971, -15.902], [-2.018, 7.99, -15.969], [-6.81, 7.686, -15.996], [4.261, 4.663, -14.091], [0.022, 10.769, -14.041], [0.006, 4.838, -14.078], [1.996, 8.855, -14.355], [-1.946, 3.125, -14.127], [2.005, 3.184, -14.051], [-2.19, 9.332, -13.895], [-4.363, 4.333, -13.836], [4.283, 6.206, -11.92], [-0.03, 6.102, -11.832], [2.095, 7.682, -11.922], [0.03, 12.268, -11.855], [-2.205, 7.66, -11.855], [6.506, 7.661, -11.969], [2.159, 1.59, -11.9], [-4.375, 6.14, -11.829], [4.308, 4.644, -9.759], [-0.019, 4.586, -9.688], [2.144, 9.2, -9.748], [-0.019, 10.718, -9.72], [-4.329, 4.588, -9.698], [-2.165, 3.046, -9.768], [-2.199, 9.204, -9.716], [2.164, 3.092, -9.723], [4.312, 6.128, -7.562], [-0.006, 12.243, -7.557], [-0.01, 6.128, -7.549], [2.15, 7.659, -7.581], [-4.328, 6.128, -7.546], [6.477, 7.653, -7.58], [-2.172, 7.661, -7.563], [-6.486, 7.656, -7.571], [-4.324, 4.586, -5.405], [0.0, 10.701, -5.405], [0.0, 4.586, -5.405], [4.324, 4.586, -5.405], [-2.162, 9.172, -5.405], [2.162, 3.057, -5.405], [2.162, 9.172, -5.405], [-2.162, 3.057, -5.405], [-2.162, 7.643, -3.243], [2.162, 1.529, -3.243], [2.162, 7.643, -3.243], [-2.162, 1.529, -3.243], [-8.647, 6.115, -3.243], [4.324, 6.115, -3.243], [-4.324, 6.115, -3.243], [0.0, 6.115, -3.243], [0.0, 10.701, -1.081], [4.324, 4.586, -1.081], [-4.324, 4.586, -1.081], [0.0, 4.586, -1.081], [2.162, 3.057, -1.081], [-2.162, 3.057, -1.081], [-2.162, 9.172, -1.081], [2.162, 9.172, -1.081], [2.162, 1.529, 1.081], [-2.162, 1.529, 1.081], [-2.162, 7.643, 1.081], [2.162, 7.643, 1.081], [4.324, 6.115, 1.081], [0.0, 6.115, 1.081], [-8.647, 6.115, 1.081], [-4.324, 6.115, 1.081], [4.324, 4.586, 3.243], [0.0, 4.586, 3.243], [0.0, 10.701, 3.243], [-4.324, 4.586, 3.243], [-2.162, 3.057, 3.243], [2.162, 9.172, 3.243], [2.162, 3.057, 3.243], [-2.162, 9.172, 3.243], [-2.162, 1.529, 5.405], [2.162, 7.643, 5.405], [2.162, 1.529, 5.405], [-2.162, 7.643, 5.405], [0.0, 6.115, 5.405], [-4.324, 6.115, 5.405], [4.324, 6.115, 5.405], [0.0, 0.0, 5.405], [2.134, 3.07, 7.551], [-4.329, 4.59, 7.548], [-2.155, 3.087, 7.544], [-0.002, 10.7, 7.577], [-2.163, 9.185, 7.58], [4.31, 4.59, 7.555], [-0.003, 4.631, 7.595], [2.16, 9.168, 7.591], [-6.539, 7.622, 9.672], [6.514, 7.668, 9.69], [-2.208, 7.686, 9.771], [4.335, 6.193, 9.658], [-4.345, 6.108, 9.711], [-0.01, 6.253, 9.709], [-0.045, 12.148, 9.81], [2.182, 7.703, 9.809], [-2.272, 3.192, 11.754], [2.132, 3.186, 11.685], [-2.076, 9.011, 12.102], [4.382, 4.567, 11.755], [-4.32, 4.773, 11.923], [-0.034, 4.682, 11.876], [-0.025, 10.706, 12.032], [2.232, 9.293, 11.99], [-2.41, 1.688, 13.762], [2.158, 1.852, 13.754], [-2.107, 7.491, 14.299], [4.427, 6.105, 14.035], [2.69, 8.216, 14.311], [-5.958, 5.912, 15.004], [-0.18, 5.733, 14.437], [-0.052, 1.816, 15.014], [-4.174, 8.646, 14.974], [6.685, 5.225, 15.024], [0.588, 9.307, 14.968], [2.014, 4.467, 14.997], [-2.945, 3.854, 15.074], [-3.574, 6.252, 16.344], [1.371, 6.913, 16.313], [-1.577, 9.031, 16.403], [3.293, 9.751, 16.386], [4.284, 4.826, 16.347], [-0.609, 4.1, 16.4], [0.406, 11.704, 16.424], [2.307, 2.154, 16.488], [6.323, 7.549, 16.437], [-1.057, 6.578, 17.405], [0.886, 9.29, 17.6], [-5.871, 5.942, 17.69], [1.831, 4.543, 17.629], [3.788, 7.262, 17.376], [-2.976, 3.854, 17.662], [-3.955, 8.633, 17.67], [6.638, 5.238, 17.679], [-0.076, 1.81, 17.731], [-0.566, 4.253, 19.06], [1.34, 6.929, 19.004], [3.265, 9.598, 19.043], [2.325, 2.184, 19.141], [4.229, 4.928, 19.058], [6.117, 7.614, 19.098], [-3.415, 6.24, 19.055], [-1.511, 8.899, 19.05], [0.4, 11.651, 19.083], [-0.082, 1.822, 20.458], [1.836, 4.562, 20.422], [3.76, 7.256, 20.367], [-5.832, 5.903, 20.394], [-3.928, 8.625, 20.434], [6.639, 5.224, 20.408], [-2.988, 3.875, 20.382], [-1.029, 6.559, 20.328], [0.852, 9.3, 20.365], [-0.552, 4.148, 21.715], [1.354, 6.897, 21.678], [3.277, 9.664, 21.67], [2.308, 2.187, 21.788], [4.238, 4.835, 21.721], [6.195, 7.6, 21.743], [-3.475, 6.286, 21.72], [-1.569, 8.982, 21.696], [0.412, 11.731, 21.724], [-0.088, 1.832, 23.36], [1.846, 4.57, 23.196], [3.725, 7.276, 23.098], [-5.861, 5.926, 23.157], [-3.898, 8.64, 23.389], [6.659, 5.217, 23.12], [-3.01, 3.858, 23.124], [-1.044, 6.575, 23.053], [0.865, 9.27, 23.06]]}}, {"contact_face": "(001)", "contact_strains_percent": [6.2, 0.2], "area_angstrom2": 105.8, "formula": "Ge62Te48W27Zn48", "electron_barrier_eV": 1.27, "hole_barrier_eV": 0.69, "interface_energy_J_per_m2": 1.23, "rough_electron_barriers_at_the_semiconductors_upper_and_lower_faces_from_the_field_in_its_middle_eV": [1.09, 1.44], "k_mesh": [4, 2, 1], "largest_force_eV_per_angstrom": 0.075, "relaxation_settled": true, "thickest_mixed_layer_angstrom": 0.0, "contact_atoms": 89, "contact_atoms_over_3.6_angstrom_from_the_semiconductors": 68, "structure_from_the_learned_potential": {"lattice_angstrom": [[4.324, 6.115, 0.0], [-12.971, 6.115, 0.0], [2.551, -0.924, 40.649]], "species": ["W", "W", "W", "W", "W", "W", "W", "W", "W", "Ge", "Ge", "Ge", "Ge", "Ge", "Ge", "Ge", "Ge", "Ge", "Ge", "Ge", "Ge", "Ge", "Ge", "Zn", "Te", "Te", "Te", "Zn", "Zn", "Te", "Zn", "Te", "Te", "Zn", "Zn", "Zn", "Te", "Te", "Zn", "Zn", "Zn", "Te", "Zn", "Te", "Te", "Zn", "Te", "Te", "Te", "Te", "Te", "Zn", "Zn", "Zn", "Zn", "Te", "Te", "Te", "Te", "Zn", "Zn", "Zn", "Zn", "Te", "Te", "Te", "Te", "Zn", "Zn", "Zn", "Zn", "Te", "Te", "Te", "Te", "Zn", "Zn", "Zn", "Zn", "Te", "Te", "Te", "Te", "Zn", "Zn", "Zn", "Zn", "Te", "Te", "Te", "Te", "Zn", "Zn", "Zn", "Zn", "Te", "Zn", "Te", "Zn", "Zn", "Te", "Zn", "Te", "Te", "Te", "Zn", "Zn", "Zn", "Te", "Zn", "Te", "Zn", "Zn", "Te", "Te", "Te", "Te", "Zn", "Zn", "Ge", "Ge", "Ge", "Ge", "Ge", "Ge", "Ge", "Ge", "Ge", "Ge", "Ge", "Ge", "W", "W", "W", "W", "W", "W", "W", "W", "W", "Ge", "Ge", "Ge", "Ge", "Ge", "Ge", "Ge", "Ge", "Ge", "Ge", "Ge", "Ge", "Ge", "Ge", "Ge", "Ge", "Ge", "Ge", "W", "W", "W", "W", "W", "W", "W", "W", "W", "Ge", "Ge", "Ge", "Ge", "Ge", "Ge", "Ge", "Ge", "Ge", "Ge", "Ge", "Ge", "Ge", "Ge", "Ge", "Ge", "Ge", "Ge"], "cartesian_positions_angstrom": [[1.033, 2.061, -16.559], [-8.119, 10.969, -16.596], [-2.333, 2.734, -16.546], [-1.825, 6.253, -16.516], [-8.661, 7.645, -16.589], [1.526, 5.486, -16.521], [-4.822, 10.294, -16.496], [-5.352, 6.915, -16.47], [-5.767, 3.456, -16.419], [-3.384, 7.975, -15.218], [0.055, 7.837, -15.16], [-10.618, 6.271, -15.171], [-7.492, 5.98, -15.029], [-10.099, 9.544, -15.145], [-6.774, 9.039, -15.125], [-0.945, 0.417, -15.074], [-2.412, 4.552, -14.682], [-0.424, 2.858, -14.564], [-4.968, 5.125, -14.403], [0.048, 5.496, -14.336], [-8.311, 10.7, -13.784], [-9.108, 4.571, -13.699], [-6.829, 3.408, -13.548], [-4.529, 6.069, -12.0], [-6.547, 7.72, -11.94], [-10.843, 7.81, -11.977], [-2.045, 1.647, -11.935], [0.18, 6.186, -11.949], [-8.759, 6.272, -11.75], [-2.162, 7.521, -11.755], [0.082, 0.096, -11.705], [-4.327, 4.57, -9.802], [0.022, 4.644, -9.777], [-6.489, 9.128, -9.733], [-2.12, 3.074, -9.754], [-10.822, 9.166, -9.748], [-8.66, 4.573, -9.705], [-8.639, 10.675, -9.668], [-2.176, 9.171, -9.661], [-4.335, 6.086, -7.596], [0.025, 6.119, -7.574], [-2.152, 1.554, -7.576], [-8.655, 6.118, -7.556], [-6.482, 7.625, -7.557], [-10.811, 7.654, -7.567], [-8.642, 12.243, -7.548], [-2.164, 7.618, -7.541], [-8.647, 4.586, -5.405], [-4.324, 4.586, -5.405], [-8.647, 10.701, -5.405], [0.0, 4.586, -5.405], [-6.486, 9.172, -5.405], [-6.486, 3.057, -5.405], [2.162, 3.057, -5.405], [-2.162, 3.057, -5.405], [-6.486, 7.643, -3.243], [-2.162, 7.643, -3.243], [-10.809, 7.643, -3.243], [-2.162, 1.529, -3.243], [-8.647, 6.115, -3.243], [-4.324, 6.115, -3.243], [-12.971, 6.115, -3.243], [0.0, 6.115, -3.243], [-8.647, 4.586, -1.081], [-4.324, 4.586, -1.081], [-8.647, 10.701, -1.081], [0.0, 4.586, -1.081], [-6.486, 9.172, -1.081], [-6.486, 3.057, -1.081], [-10.809, 9.172, -1.081], [-2.162, 3.057, -1.081], [-6.486, 7.643, 1.081], [-2.162, 7.643, 1.081], [-10.809, 7.643, 1.081], [-2.162, 1.529, 1.081], [-8.647, 6.115, 1.081], [-4.324, 6.115, 1.081], [-12.971, 6.115, 1.081], [0.0, 6.115, 1.081], [-8.647, 4.586, 3.243], [-4.324, 4.586, 3.243], [-8.647, 10.701, 3.243], [0.0, 4.586, 3.243], [-6.486, 9.172, 3.243], [-6.486, 3.057, 3.243], [-10.809, 9.172, 3.243], [-2.162, 3.057, 3.243], [-6.486, 7.643, 5.405], [-2.162, 7.643, 5.405], [-10.809, 7.643, 5.405], [-2.162, 1.529, 5.405], [-8.647, 6.115, 5.405], [-4.324, 6.115, 5.405], [-12.971, 6.115, 5.405], [0.0, 6.115, 5.405], [-0.008, 4.583, 7.533], [-2.18, 3.084, 7.527], [-8.628, 10.669, 7.53], [2.161, 3.072, 7.529], [-2.179, 9.151, 7.589], [-8.626, 4.618, 7.61], [-6.445, 9.165, 7.588], [-4.352, 4.593, 7.618], [-2.147, 1.486, 9.613], [-10.809, 7.623, 9.644], [-0.009, 6.133, 9.666], [-8.626, 12.179, 9.688], [-8.581, 6.206, 9.755], [-2.209, 7.604, 9.758], [-4.367, 6.082, 9.84], [-6.432, 7.73, 9.829], [-2.111, 3.115, 11.629], [-10.791, 9.246, 11.717], [0.024, 4.652, 11.806], [-8.648, 10.766, 11.892], [-4.409, 4.438, 12.003], [-8.575, 4.793, 12.015], [-2.302, 9.025, 11.994], [-6.416, 9.281, 12.022], [-10.308, 7.477, 13.584], [-1.99, 2.249, 13.923], [-2.67, 7.775, 14.17], [-5.451, 8.228, 14.202], [-7.818, 8.734, 14.722], [-0.294, 7.263, 14.689], [-11.422, 5.675, 14.773], [2.799, 6.162, 14.723], [1.912, 3.379, 14.867], [-1.161, 4.372, 14.756], [-4.583, 4.69, 14.839], [-8.029, 5.178, 14.838], [-9.428, 7.261, 16.156], [-2.671, 5.958, 16.147], [-6.116, 6.582, 16.135], [0.18, 1.857, 16.186], [-6.487, 3.312, 16.169], [-5.642, 10.069, 16.161], [-3.2, 2.644, 16.233], [-8.967, 10.636, 16.221], [0.702, 5.3, 16.232], [-4.144, 8.003, 17.187], [-4.589, 4.625, 17.466], [-0.78, 7.361, 17.393], [-7.503, 8.611, 17.397], [-8.007, 5.27, 17.44], [2.121, 3.165, 17.475], [-11.382, 5.978, 17.412], [-1.235, 3.915, 17.44], [2.558, 6.706, 17.419], [-5.569, 9.976, 18.799], [-6.03, 6.655, 18.8], [-6.564, 3.217, 18.81], [-8.941, 10.7, 18.845], [-9.427, 7.278, 18.84], [0.663, 5.298, 18.867], [0.166, 1.866, 18.852], [-2.707, 6.017, 18.832], [-3.182, 2.571, 18.888], [-11.366, 5.956, 20.138], [-7.517, 8.664, 20.121], [-7.984, 5.276, 20.125], [2.574, 6.644, 20.171], [2.099, 3.233, 20.166], [-0.785, 7.327, 20.174], [-1.261, 3.93, 20.184], [-4.142, 7.991, 20.117], [-4.622, 4.602, 20.175], [-5.596, 10.048, 21.414], [-6.06, 6.632, 21.436], [-6.544, 3.238, 21.443], [-8.972, 10.708, 21.467], [-9.45, 7.338, 21.46], [0.649, 5.229, 21.509], [0.191, 1.931, 21.49], [-2.679, 5.9, 21.5], [-3.138, 2.568, 21.527], [-11.34, 5.942, 22.873], [-7.519, 8.706, 22.844], [-7.965, 5.255, 22.836], [2.607, 6.616, 22.884], [2.141, 3.218, 23.024], [-0.816, 7.367, 22.884], [-1.27, 3.915, 23.107], [-4.153, 8.01, 22.84], [-4.656, 4.574, 22.937]]}, "structure_relaxed_in_r2scan": {"lattice_angstrom": [[4.324, 6.115, 0.0], [-12.971, 6.115, 0.0], [2.55, -0.906, 40.641]], "species": ["W", "W", "W", "W", "W", "W", "W", "W", "W", "Ge", "Ge", "Ge", "Ge", "Ge", "Ge", "Ge", "Ge", "Ge", "Ge", "Ge", "Ge", "Ge", "Ge", "Zn", "Te", "Te", "Te", "Zn", "Zn", "Te", "Zn", "Te", "Te", "Zn", "Zn", "Zn", "Te", "Te", "Zn", "Zn", "Zn", "Te", "Zn", "Te", "Te", "Zn", "Te", "Te", "Te", "Te", "Te", "Zn", "Zn", "Zn", "Zn", "Te", "Te", "Te", "Te", "Zn", "Zn", "Zn", "Zn", "Te", "Te", "Te", "Te", "Zn", "Zn", "Zn", "Zn", "Te", "Te", "Te", "Te", "Zn", "Zn", "Zn", "Zn", "Te", "Te", "Te", "Te", "Zn", "Zn", "Zn", "Zn", "Te", "Te", "Te", "Te", "Zn", "Zn", "Zn", "Zn", "Te", "Zn", "Te", "Zn", "Zn", "Te", "Zn", "Te", "Te", "Te", "Zn", "Zn", "Zn", "Te", "Zn", "Te", "Zn", "Zn", "Te", "Te", "Te", "Te", "Zn", "Zn", "Ge", "Ge", "Ge", "Ge", "Ge", "Ge", "Ge", "Ge", "Ge", "Ge", "Ge", "Ge", "W", "W", "W", "W", "W", "W", "W", "W", "W", "Ge", "Ge", "Ge", "Ge", "Ge", "Ge", "Ge", "Ge", "Ge", "Ge", "Ge", "Ge", "Ge", "Ge", "Ge", "Ge", "Ge", "Ge", "W", "W", "W", "W", "W", "W", "W", "W", "W", "Ge", "Ge", "Ge", "Ge", "Ge", "Ge", "Ge", "Ge", "Ge", "Ge", "Ge", "Ge", "Ge", "Ge", "Ge", "Ge", "Ge", "Ge"], "cartesian_positions_angstrom": [[0.992, 2.048, -16.56], [-8.171, 10.958, -16.597], [-2.345, 2.688, -16.588], [-1.875, 6.179, -16.551], [-8.711, 7.661, -16.511], [1.512, 5.398, -16.582], [-4.873, 10.189, -16.506], [-5.243, 6.78, -16.503], [-5.764, 3.363, -16.464], [-3.437, 8.107, -15.28], [0.049, 7.902, -15.094], [-10.742, 6.236, -15.199], [-7.142, 6.787, -14.67], [-10.155, 9.608, -15.169], [-6.893, 9.322, -15.009], [-1.034, 0.436, -15.142], [-2.362, 4.471, -14.72], [-0.427, 2.783, -14.553], [-4.946, 5.036, -14.497], [0.057, 5.55, -14.41], [-8.461, 10.817, -13.742], [-8.804, 4.987, -14.05], [-6.786, 3.426, -13.586], [-4.456, 5.998, -12.009], [-6.545, 7.567, -11.896], [-10.836, 7.815, -11.932], [-2.054, 1.621, -11.893], [0.187, 6.15, -11.967], [-8.837, 6.175, -11.773], [-2.141, 7.493, -11.784], [0.087, 0.117, -11.679], [-4.324, 4.529, -9.793], [0.018, 4.621, -9.771], [-6.51, 9.162, -9.709], [-2.114, 3.045, -9.724], [-10.832, 9.157, -9.721], [-8.665, 4.531, -9.72], [-8.651, 10.675, -9.659], [-2.173, 9.129, -9.679], [-4.333, 6.078, -7.612], [0.024, 6.108, -7.591], [-2.151, 1.538, -7.552], [-8.667, 6.097, -7.578], [-6.49, 7.608, -7.568], [-10.806, 7.645, -7.549], [-8.636, 12.241, -7.547], [-2.166, 7.61, -7.535], [-8.647, 4.586, -5.405], [-4.324, 4.586, -5.405], [-8.647, 10.701, -5.405], [0.0, 4.586, -5.405], [-6.486, 9.172, -5.405], [-6.486, 3.057, -5.405], [2.162, 3.057, -5.405], [-2.162, 3.057, -5.405], [-6.486, 7.643, -3.243], [-2.162, 7.643, -3.243], [-10.809, 7.643, -3.243], [-2.162, 1.529, -3.243], [-8.647, 6.115, -3.243], [-4.324, 6.115, -3.243], [-12.971, 6.115, -3.243], [0.0, 6.115, -3.243], [-8.647, 4.586, -1.081], [-4.324, 4.586, -1.081], [-8.647, 10.701, -1.081], [0.0, 4.586, -1.081], [-6.486, 9.172, -1.081], [-6.486, 3.057, -1.081], [-10.809, 9.172, -1.081], [-2.162, 3.057, -1.081], [-6.486, 7.643, 1.081], [-2.162, 7.643, 1.081], [-10.809, 7.643, 1.081], [-2.162, 1.529, 1.081], [-8.647, 6.115, 1.081], [-4.324, 6.115, 1.081], [-12.971, 6.115, 1.081], [0.0, 6.115, 1.081], [-8.647, 4.586, 3.243], [-4.324, 4.586, 3.243], [-8.647, 10.701, 3.243], [0.0, 4.586, 3.243], [-6.486, 9.172, 3.243], [-6.486, 3.057, 3.243], [-10.809, 9.172, 3.243], [-2.162, 3.057, 3.243], [-6.486, 7.643, 5.405], [-2.162, 7.643, 5.405], [-10.809, 7.643, 5.405], [-2.162, 1.529, 5.405], [-8.647, 6.115, 5.405], [-4.324, 6.115, 5.405], [-12.971, 6.115, 5.405], [0.0, 6.115, 5.405], [-0.021, 4.587, 7.546], [-2.207, 3.087, 7.554], [-8.631, 10.687, 7.537], [2.162, 3.08, 7.542], [-2.213, 9.179, 7.572], [-8.657, 4.649, 7.633], [-6.456, 9.161, 7.606], [-4.377, 4.605, 7.629], [-2.178, 1.52, 9.686], [-10.84, 7.702, 9.719], [-0.054, 6.235, 9.604], [-8.648, 12.237, 9.655], [-8.619, 6.237, 9.792], [-2.265, 7.633, 9.733], [-4.414, 6.095, 9.85], [-6.478, 7.761, 9.888], [-2.213, 2.965, 11.873], [-10.803, 9.258, 11.881], [-0.121, 4.616, 11.672], [-8.711, 10.865, 11.87], [-4.428, 4.415, 12.014], [-8.605, 4.728, 12.008], [-2.293, 8.988, 12.0], [-6.506, 9.247, 12.179], [-10.268, 7.421, 13.626], [-1.413, 2.561, 14.242], [-2.595, 7.815, 14.162], [-5.307, 8.046, 14.18], [-7.704, 8.645, 14.653], [0.687, 7.216, 14.214], [-11.383, 5.566, 14.705], [3.016, 6.06, 14.409], [1.874, 3.368, 14.828], [-0.981, 5.422, 14.15], [-4.554, 4.558, 14.805], [-8.09, 5.138, 14.773], [-9.359, 7.176, 16.095], [-2.733, 5.95, 16.034], [-6.142, 6.503, 16.067], [0.21, 1.708, 16.066], [-6.544, 3.343, 16.131], [-5.628, 9.975, 16.094], [-3.212, 2.61, 16.192], [-8.977, 10.559, 16.096], [0.694, 5.265, 16.137], [-4.147, 7.931, 17.149], [-4.612, 4.592, 17.435], [-0.807, 7.333, 17.205], [-7.514, 8.552, 17.356], [-8.026, 5.212, 17.418], [2.07, 3.154, 17.403], [-11.354, 5.875, 17.347], [-1.253, 3.91, 17.225], [2.564, 6.599, 17.306], [-5.595, 9.948, 18.778], [-6.045, 6.607, 18.781], [-6.56, 3.146, 18.785], [-8.981, 10.663, 18.781], [-9.454, 7.246, 18.8], [0.605, 5.278, 18.789], [0.117, 1.849, 18.774], [-2.67, 5.951, 18.762], [-3.19, 2.493, 18.818], [-11.358, 5.875, 20.073], [-7.524, 8.601, 20.078], [-7.991, 5.241, 20.104], [2.568, 6.576, 20.092], [2.081, 3.167, 20.112], [-0.797, 7.288, 20.079], [-1.282, 3.886, 20.074], [-4.152, 7.956, 20.091], [-4.663, 4.582, 20.163], [-5.607, 9.995, 21.378], [-6.053, 6.575, 21.429], [-6.54, 3.22, 21.428], [-9.002, 10.658, 21.399], [-9.482, 7.296, 21.411], [0.645, 5.173, 21.424], [0.151, 1.875, 21.414], [-2.728, 5.874, 21.437], [-3.184, 2.566, 21.454], [-11.398, 5.928, 22.816], [-7.539, 8.66, 22.792], [-7.996, 5.215, 22.819], [2.554, 6.599, 22.879], [2.099, 3.193, 22.963], [-0.793, 7.286, 22.804], [-1.273, 3.868, 23.023], [-4.156, 7.937, 22.87], [-4.681, 4.544, 23.078]]}}, {"contact_face": "(103)", "contact_strains_percent": [4.1, -5.2], "area_angstrom2": 105.8, "formula": "Ge70Te56W32Zn56", "electron_barrier_eV": 1.14, "hole_barrier_eV": 0.82, "interface_energy_J_per_m2": 1.4, "k_mesh": [4, 4, 1], "largest_force_eV_per_angstrom": 0.116, "relaxation_settled": true, "thickest_mixed_layer_angstrom": 0.0, "contact_atoms": 102, "contact_atoms_over_3.6_angstrom_from_the_semiconductors": 78, "structure_from_the_learned_potential": {"lattice_angstrom": [[8.647, 6.115, 0.0], [-8.647, 6.115, 0.0], [-1.188, -0.851, 45.786]], "species": ["Ge", "W", "W", "W", "Ge", "Ge", "Ge", "Ge", "Ge", "Ge", "W", "Ge", "Ge", "W", "Ge", "Ge", "W", "W", "W", "Ge", "Ge", "Ge", "Ge", "Ge", "Ge", "Ge", "Ge", "Ge", "Te", "Zn", "Zn", "Zn", "Te", "Te", "Te", "Zn", "Te", "Zn", "Te", "Zn", "Zn", "Te", "Te", "Zn", "Zn", "Zn", "Te", "Te", "Te", "Zn", "Te", "Zn", "Te", "Te", "Zn", "Zn", "Zn", "Te", "Zn", "Te", "Te", "Te", "Te", "Te", "Zn", "Zn", "Zn", "Zn", "Te", "Te", "Te", "Te", "Zn", "Zn", "Zn", "Zn", "Te", "Te", "Te", "Te", "Zn", "Zn", "Zn", "Zn", "Te", "Te", "Te", "Te", "Zn", "Zn", "Zn", "Zn", "Te", "Te", "Te", "Te", "Zn", "Zn", "Zn", "Zn", "Te", "Te", "Te", "Te", "Zn", "Zn", "Zn", "Zn", "Te", "Zn", "Zn", "Te", "Zn", "Te", "Zn", "Te", "Zn", "Te", "Te", "Zn", "Zn", "Zn", "Te", "Te", "Te", "Zn", "Zn", "Zn", "Zn", "Te", "Te", "Te", "Zn", "Te", "Te", "Zn", "Te", "Te", "Zn", "Zn", "Ge", "Ge", "Ge", "Ge", "Ge", "Ge", "Ge", "Ge", "Ge", "Ge", "W", "W", "W", "W", "W", "Ge", "Ge", "Ge", "Ge", "Ge", "Ge", "W", "W", "Ge", "Ge", "Ge", "Ge", "W", "W", "Ge", "Ge", "Ge", "Ge", "Ge", "W", "W", "W", "W", "W", "Ge", "Ge", "Ge", "Ge", "Ge", "Ge", "Ge", "Ge", "Ge", "Ge", "W", "W", "W", "W", "W", "Ge", "Ge", "Ge", "Ge", "Ge", "Ge", "Ge", "Ge", "Ge", "Ge", "W", "W", "W", "W", "W", "Ge", "Ge", "Ge", "Ge", "Ge"], "cartesian_positions_angstrom": [[-2.257, 6.666, -18.838], [-2.252, 2.55, -18.786], [2.84, 8.686, -18.788], [1.227, 2.543, -18.768], [-0.546, 4.568, -18.727], [4.621, 6.635, -18.707], [-5.719, 6.634, -18.692], [1.194, 10.716, -18.714], [-0.514, 0.574, -18.635], [1.191, 6.682, -18.628], [-0.559, 8.675, -18.719], [-3.928, 4.515, -18.621], [6.348, 4.619, -18.513], [-4.01, 8.672, -18.623], [2.939, 4.611, -18.506], [-0.521, 2.936, -16.754], [-5.581, 4.849, -16.72], [1.02, 4.955, -16.703], [-0.414, 11.12, -16.691], [4.498, 8.528, -16.699], [-3.714, 6.684, -16.694], [-0.899, 6.771, -16.642], [1.185, 9.064, -16.64], [2.811, 2.899, -16.56], [-2.224, 9.088, -16.509], [-7.258, 6.885, -16.467], [2.505, 7.028, -15.946], [6.698, 7.196, -15.921], [-4.418, 4.428, -14.103], [2.127, 8.936, -14.053], [-2.134, 2.864, -14.084], [2.324, 3.331, -14.038], [4.4, 4.89, -14.016], [0.018, 4.574, -13.999], [0.024, 10.645, -13.929], [-2.254, 9.37, -13.919], [2.192, 1.58, -12.023], [-4.379, 6.072, -11.962], [-2.206, 7.593, -11.966], [0.007, 6.149, -11.862], [0.018, 0.095, -11.861], [2.172, 7.607, -11.788], [-2.159, 1.56, -11.78], [4.356, 6.116, -11.75], [2.167, 3.034, -9.77], [-2.158, 9.129, -9.769], [-4.338, 4.61, -9.747], [-0.014, 10.711, -9.752], [0.012, 4.589, -9.728], [2.152, 9.204, -9.688], [4.334, 4.545, -9.671], [-2.164, 3.108, -9.658], [-6.498, 7.644, -7.59], [-2.152, 7.639, -7.581], [-4.327, 6.126, -7.562], [-0.006, 12.222, -7.564], [0.011, 6.114, -7.556], [2.166, 7.646, -7.56], [4.325, 6.113, -7.544], [6.481, 7.642, -7.552], [-4.324, 4.586, -5.405], [0.0, 10.701, -5.405], [0.0, 4.586, -5.405], [4.324, 4.586, -5.405], [-2.162, 9.172, -5.405], [2.162, 3.057, -5.405], [2.162, 9.172, -5.405], [-2.162, 3.057, -5.405], [-2.162, 7.643, -3.243], [2.162, 1.529, -3.243], [2.162, 7.643, -3.243], [-2.162, 1.529, -3.243], [-8.647, 6.115, -3.243], [4.324, 6.115, -3.243], [-4.324, 6.115, -3.243], [0.0, 6.115, -3.243], [0.0, 10.701, -1.081], [4.324, 4.586, -1.081], [-4.324, 4.586, -1.081], [0.0, 4.586, -1.081], [2.162, 3.057, -1.081], [-2.162, 3.057, -1.081], [-2.162, 9.172, -1.081], [2.162, 9.172, -1.081], [2.162, 1.529, 1.081], [-2.162, 1.529, 1.081], [-2.162, 7.643, 1.081], [2.162, 7.643, 1.081], [4.324, 6.115, 1.081], [0.0, 6.115, 1.081], [-8.647, 6.115, 1.081], [-4.324, 6.115, 1.081], [4.324, 4.586, 3.243], [0.0, 4.586, 3.243], [0.0, 10.701, 3.243], [-4.324, 4.586, 3.243], [-2.162, 3.057, 3.243], [2.162, 9.172, 3.243], [2.162, 3.057, 3.243], [-2.162, 9.172, 3.243], [-2.162, 1.529, 5.405], [2.162, 7.643, 5.405], [2.162, 1.529, 5.405], [-2.162, 7.643, 5.405], [0.0, 6.115, 5.405], [-4.324, 6.115, 5.405], [4.324, 6.115, 5.405], [0.0, 0.0, 5.405], [0.002, 4.578, 7.553], [2.167, 3.058, 7.548], [-2.162, 3.058, 7.547], [4.322, 4.583, 7.572], [-2.154, 9.173, 7.559], [-4.319, 4.583, 7.571], [2.161, 9.172, 7.559], [0.003, 10.71, 7.596], [0.004, 6.108, 9.701], [-6.457, 7.618, 9.694], [6.466, 7.617, 9.693], [4.3, 6.113, 9.724], [-4.291, 6.112, 9.722], [0.005, 0.017, 9.755], [-2.139, 7.66, 9.741], [2.145, 7.659, 9.742], [0.007, 4.422, 11.754], [-2.229, 3.041, 11.815], [2.245, 3.043, 11.819], [-2.087, 9.272, 11.845], [2.096, 9.27, 11.845], [4.352, 4.585, 11.901], [-4.34, 4.578, 11.894], [0.004, 10.834, 12.018], [0.012, 5.927, 13.841], [2.022, 7.605, 13.89], [-1.998, 7.606, 13.888], [-4.22, 6.186, 13.978], [6.406, 7.645, 13.985], [-6.385, 7.638, 13.983], [4.246, 6.191, 13.989], [0.008, 12.111, 14.436], [-5.172, 3.783, 16.28], [5.17, 3.782, 16.277], [-0.004, 5.853, 16.324], [-0.002, 9.953, 16.391], [-3.397, 5.911, 16.441], [3.4, 5.909, 16.445], [6.706, 5.76, 16.481], [-6.708, 5.765, 16.484], [-1.799, 3.87, 16.545], [1.793, 3.865, 16.557], [5.223, 7.97, 16.611], [-5.22, 7.973, 16.613], [-1.729, 7.976, 16.667], [1.735, 7.977, 16.67], [0.002, 4.254, 18.627], [-1.704, 2.225, 18.55], [3.467, 8.388, 18.588], [-3.463, 8.39, 18.585], [1.718, 2.228, 18.563], [0.001, 8.353, 18.61], [0.0, 0.152, 18.591], [-1.724, 10.364, 18.693], [1.724, 10.365, 18.69], [-1.725, 6.281, 18.628], [1.73, 6.282, 18.63], [5.161, 6.277, 18.633], [-5.155, 6.278, 18.631], [3.488, 4.271, 18.708], [-3.488, 4.27, 18.702], [-5.199, 4.648, 20.732], [-1.744, 4.649, 20.716], [0.001, 10.777, 20.699], [1.742, 4.65, 20.721], [5.198, 4.651, 20.738], [3.459, 6.68, 20.783], [6.916, 6.678, 20.762], [-0.004, 6.659, 20.766], [-6.92, 6.68, 20.761], [-3.468, 6.683, 20.778], [3.448, 2.58, 20.752], [-1.733, 8.692, 20.774], [0.002, 2.59, 20.75], [1.726, 8.688, 20.773], [-3.445, 2.575, 20.746], [-5.192, 7.075, 22.838], [-1.732, 7.075, 22.835], [0.006, 0.97, 22.831], [1.723, 7.066, 22.845], [5.189, 7.068, 22.838], [3.452, 9.103, 22.86], [-1.732, 2.981, 22.852], [-0.006, 9.092, 22.862], [1.733, 2.985, 22.868], [-3.466, 9.106, 22.876], [3.456, 5.004, 22.892], [6.924, 5.005, 22.883], [-0.003, 4.992, 22.875], [-6.929, 5.008, 22.876], [-3.461, 5.011, 22.874], [3.448, 3.393, 25.001], [-1.759, 9.528, 25.003], [0.027, 3.408, 25.006], [1.754, 9.504, 24.964], [-3.46, 3.356, 24.921], [-5.191, 5.417, 24.956], [-1.741, 5.405, 24.93], [0.005, 11.522, 24.935], [1.722, 5.414, 24.955], [5.177, 5.414, 24.959], [3.443, 7.413, 24.994], [-1.71, 1.299, 24.976], [-0.032, 7.423, 24.981], [1.736, 1.32, 25.0], [-3.463, 7.466, 24.99]]}, "structure_relaxed_in_r2scan": {"lattice_angstrom": [[8.647, 6.115, 0.0], [-8.647, 6.115, 0.0], [-1.097, -1.262, 45.869]], "species": ["Ge", "W", "W", "W", "Ge", "Ge", "Ge", "Ge", "Ge", "Ge", "W", "Ge", "Ge", "W", "Ge", "Ge", "W", "W", "W", "Ge", "Ge", "Ge", "Ge", "Ge", "Ge", "Ge", "Ge", "Ge", "Te", "Zn", "Zn", "Zn", "Te", "Te", "Te", "Zn", "Te", "Zn", "Te", "Zn", "Zn", "Te", "Te", "Zn", "Zn", "Zn", "Te", "Te", "Te", "Zn", "Te", "Zn", "Te", "Te", "Zn", "Zn", "Zn", "Te", "Zn", "Te", "Te", "Te", "Te", "Te", "Zn", "Zn", "Zn", "Zn", "Te", "Te", "Te", "Te", "Zn", "Zn", "Zn", "Zn", "Te", "Te", "Te", "Te", "Zn", "Zn", "Zn", "Zn", "Te", "Te", "Te", "Te", "Zn", "Zn", "Zn", "Zn", "Te", "Te", "Te", "Te", "Zn", "Zn", "Zn", "Zn", "Te", "Te", "Te", "Te", "Zn", "Zn", "Zn", "Zn", "Te", "Zn", "Zn", "Te", "Zn", "Te", "Zn", "Te", "Zn", "Te", "Te", "Zn", "Zn", "Zn", "Te", "Te", "Te", "Zn", "Zn", "Zn", "Zn", "Te", "Te", "Te", "Zn", "Te", "Te", "Zn", "Te", "Te", "Zn", "Zn", "Ge", "Ge", "Ge", "Ge", "Ge", "Ge", "Ge", "Ge", "Ge", "Ge", "W", "W", "W", "W", "W", "Ge", "Ge", "Ge", "Ge", "Ge", "Ge", "W", "W", "Ge", "Ge", "Ge", "Ge", "W", "W", "Ge", "Ge", "Ge", "Ge", "Ge", "W", "W", "W", "W", "W", "Ge", "Ge", "Ge", "Ge", "Ge", "Ge", "Ge", "Ge", "Ge", "Ge", "W", "W", "W", "W", "W", "Ge", "Ge", "Ge", "Ge", "Ge", "Ge", "Ge", "Ge", "Ge", "Ge", "W", "W", "W", "W", "W", "Ge", "Ge", "Ge", "Ge", "Ge"], "cartesian_positions_angstrom": [[-2.381, 6.923, -18.756], [-2.344, 2.846, -18.836], [2.794, 8.983, -18.772], [1.133, 2.804, -18.764], [-0.663, 4.865, -18.777], [4.528, 6.815, -18.806], [-5.814, 6.915, -18.752], [1.101, 10.992, -18.772], [-0.616, 0.849, -18.65], [1.11, 6.975, -18.663], [-0.661, 8.947, -18.723], [-3.982, 4.81, -18.552], [6.252, 4.878, -18.493], [-4.108, 8.969, -18.621], [2.838, 4.853, -18.479], [-0.786, 3.275, -16.815], [-5.756, 5.192, -16.789], [0.899, 5.177, -16.744], [-0.484, 11.311, -16.715], [4.5, 8.244, -16.812], [-4.072, 7.164, -16.691], [-0.812, 7.096, -16.713], [1.171, 9.312, -16.679], [2.637, 3.177, -16.515], [-2.284, 9.29, -16.542], [-7.398, 7.151, -16.559], [2.326, 7.159, -15.861], [6.696, 7.248, -15.928], [-4.393, 4.442, -14.297], [2.139, 9.004, -14.008], [-2.015, 2.965, -14.117], [2.367, 3.293, -13.934], [4.392, 4.927, -14.012], [0.108, 4.646, -14.008], [0.016, 10.722, -13.942], [-2.246, 9.425, -13.889], [2.224, 1.529, -11.97], [-4.341, 6.024, -12.039], [-2.199, 7.599, -11.984], [0.027, 6.176, -11.858], [-0.007, 0.112, -11.858], [2.18, 7.65, -11.767], [-2.155, 1.621, -11.831], [4.367, 6.149, -11.75], [2.196, 3.036, -9.763], [-2.16, 9.126, -9.779], [-4.317, 4.616, -9.775], [-0.022, 10.722, -9.745], [0.035, 4.592, -9.731], [2.157, 9.237, -9.676], [4.35, 4.566, -9.67], [-2.144, 3.116, -9.675], [-6.489, 7.641, -7.581], [-2.144, 7.639, -7.582], [-4.317, 6.125, -7.579], [-0.007, 12.226, -7.566], [0.021, 6.113, -7.564], [2.171, 7.656, -7.555], [4.33, 6.125, -7.544], [6.487, 7.654, -7.557], [-4.324, 4.586, -5.405], [0.0, 10.701, -5.405], [0.0, 4.586, -5.405], [4.324, 4.586, -5.405], [-2.162, 9.172, -5.405], [2.162, 3.057, -5.405], [2.162, 9.172, -5.405], [-2.162, 3.057, -5.405], [-2.162, 7.643, -3.243], [2.162, 1.529, -3.243], [2.162, 7.643, -3.243], [-2.162, 1.529, -3.243], [-8.647, 6.115, -3.243], [4.324, 6.115, -3.243], [-4.324, 6.115, -3.243], [0.0, 6.115, -3.243], [0.0, 10.701, -1.081], [4.324, 4.586, -1.081], [-4.324, 4.586, -1.081], [0.0, 4.586, -1.081], [2.162, 3.057, -1.081], [-2.162, 3.057, -1.081], [-2.162, 9.172, -1.081], [2.162, 9.172, -1.081], [2.162, 1.529, 1.081], [-2.162, 1.529, 1.081], [-2.162, 7.643, 1.081], [2.162, 7.643, 1.081], [4.324, 6.115, 1.081], [0.0, 6.115, 1.081], [-8.647, 6.115, 1.081], [-4.324, 6.115, 1.081], [4.324, 4.586, 3.243], [0.0, 4.586, 3.243], [0.0, 10.701, 3.243], [-4.324, 4.586, 3.243], [-2.162, 3.057, 3.243], [2.162, 9.172, 3.243], [2.162, 3.057, 3.243], [-2.162, 9.172, 3.243], [-2.162, 1.529, 5.405], [2.162, 7.643, 5.405], [2.162, 1.529, 5.405], [-2.162, 7.643, 5.405], [0.0, 6.115, 5.405], [-4.324, 6.115, 5.405], [4.324, 6.115, 5.405], [0.0, 0.0, 5.405], [-0.0, 4.581, 7.552], [2.165, 3.058, 7.563], [-2.165, 3.058, 7.563], [4.321, 4.584, 7.568], [-2.156, 9.167, 7.578], [-4.321, 4.583, 7.567], [2.156, 9.167, 7.578], [0.0, 10.707, 7.59], [-0.001, 6.096, 9.722], [-6.457, 7.616, 9.701], [6.459, 7.616, 9.701], [4.29, 6.111, 9.734], [-4.289, 6.109, 9.733], [0.001, 0.026, 9.754], [-2.139, 7.66, 9.758], [2.138, 7.659, 9.758], [0.001, 4.41, 11.771], [-2.23, 2.995, 11.871], [2.235, 3.002, 11.866], [-2.086, 9.292, 11.865], [2.083, 9.29, 11.863], [4.324, 4.572, 11.889], [-4.323, 4.561, 11.883], [-0.001, 10.861, 12.013], [-0.001, 5.953, 13.827], [2.004, 7.686, 13.953], [-2.009, 7.683, 13.948], [-4.158, 6.136, 13.983], [6.374, 7.607, 14.06], [-6.363, 7.61, 14.05], [4.158, 6.142, 13.996], [0.006, 12.132, 14.458], [-5.109, 3.862, 16.417], [5.08, 3.846, 16.37], [-0.017, 5.964, 16.312], [-0.02, 10.005, 16.525], [-3.431, 5.996, 16.441], [3.409, 5.996, 16.453], [6.674, 5.825, 16.611], [-6.725, 5.852, 16.611], [-1.797, 3.955, 16.566], [1.787, 3.958, 16.563], [5.206, 8.025, 16.728], [-5.23, 8.03, 16.728], [-1.774, 8.059, 16.757], [1.751, 8.058, 16.762], [-0.006, 4.284, 18.726], [-1.66, 2.24, 18.545], [3.446, 8.379, 18.682], [-3.465, 8.389, 18.673], [1.64, 2.244, 18.548], [-0.014, 8.309, 18.671], [-0.006, 0.174, 18.647], [-1.664, 10.378, 18.747], [1.651, 10.371, 18.727], [-1.742, 6.264, 18.634], [1.717, 6.264, 18.638], [5.137, 6.281, 18.702], [-5.154, 6.285, 18.695], [3.468, 4.277, 18.736], [-3.492, 4.273, 18.726], [-5.195, 4.618, 20.777], [-1.742, 4.627, 20.766], [-0.006, 10.743, 20.788], [1.727, 4.624, 20.772], [5.174, 4.616, 20.783], [3.453, 6.64, 20.859], [6.908, 6.628, 20.816], [-0.009, 6.643, 20.848], [-6.926, 6.629, 20.813], [-3.478, 6.647, 20.853], [3.42, 2.538, 20.796], [-1.751, 8.647, 20.842], [-0.006, 2.544, 20.807], [1.725, 8.648, 20.839], [-3.437, 2.538, 20.793], [-5.198, 7.003, 22.894], [-1.746, 7.006, 22.905], [0.006, 0.904, 22.889], [1.711, 6.992, 22.905], [5.187, 7.003, 22.888], [3.439, 9.021, 22.911], [-1.737, 2.9, 22.911], [-0.004, 9.014, 22.93], [1.739, 2.908, 22.933], [-3.471, 9.034, 22.954], [3.448, 4.929, 22.963], [6.914, 4.928, 22.937], [-0.017, 4.91, 22.939], [-6.916, 4.933, 22.942], [-3.472, 4.927, 22.93], [3.442, 3.266, 25.044], [-1.774, 9.418, 25.049], [0.028, 3.307, 25.06], [1.77, 9.405, 25.027], [-3.483, 3.268, 24.973], [-5.182, 5.307, 25.049], [-1.739, 5.299, 25.004], [-0.016, 11.408, 24.957], [1.732, 5.306, 25.04], [5.17, 5.303, 25.056], [3.439, 7.322, 25.06], [-1.713, 1.198, 25.038], [-0.022, 7.315, 25.052], [1.716, 1.211, 25.06], [-3.466, 7.33, 25.085]]}}], "notes_on_the_results": {"notes": ["the calculated gap is 0.2 to 0.4 eV narrower than the measured one"]}, "run_times": ["structure search with the learned potential PET-MAD, 6 runs (185 to 214 atoms): 590 to 724 s each on 16 vCPUs (Intel Xeon).", "r²SCAN relaxation in our DFT code, 4 runs (185 to 214 atoms): 274 to 924 s each on 60 vCPUs (AMD EPYC, Intel Xeon).", "r²SCAN single point in our DFT code (192 atoms): 1,119 s on 60 vCPUs (Intel Xeon).", "r²SCAN single point in our DFT code, 3 runs (185 to 214 atoms): 138 to 702 s each on 60 vCPUs (AMD EPYC, Intel Xeon)."]}